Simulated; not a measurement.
{"subject": "A step of wet etching: the Si–Si bond of SiH(SiH₃)(OH)–SiH₃, attacked in water by H₂O₂ with NH₃, as an oxidant, with 3 further water molecules", "context": "The cluster is a free molecule that stands for one site of silicon, with no lattice to hold it. The etchant is met in the SC-1 clean. Clusters and etchants are crossed systematically, so this needn't be a workable etch, and one step's rate isn't a film's etch rate.", "cluster_smiles": "O[SiH:1]([SiH3])[SiH3:2]", "etchant_smiles": "[OH:3][OH:4].N", "numbered_atoms": "1 is the centre, 2 leaves it, and 3 or an atom like it attacks, and parts from 4. Protons on N, O, S and halogens are free to move, so the names are of the starting forms.", "total_charge": 0, "method": {"search": "A learned potential (OrbMol-v2), with a correction for the solvent that we fitted to DFT, searched at random for the complexes, intermediates and saddles, with protons passing directly or by way of the other molecules. It kept only paths on which the named etchant breaks the named bond, though a water may bind the centre too, and which leave the cluster's other bonds whole. So an attack by another of the molecules, on another bond or on a capping group may be faster. Most of that search ran on a quicker network that we taught to copy the potential, which then refined the lowest. All structures are closed shells, so no path by way of radicals, or of the solid's own electrons and holes, was searched.", "structures_and_vibrations": "B3LYP-D4 in PySCF, in a C-PCM continuum of water with SMD's radii (but at least 2 Å for metals), then converged the lowest candidates, followed each saddle downhill to both its ends by relaxations in short steps, and gave the vibrations, by differences of its forces. Its basis is def2-SVP on H to F, and def2-TZVP on heavier atoms without the main groups' f functions, with diffuse functions on N, chalcogens and halogens. Every structure, vibration and energy here is from DFT or beyond. ", "energies": "Final energies are single points by PySCF, in the def2-TZVPD basis with density fitting, in SMD's continuum of water at 25 °C, with SMD18's radii for Br and I and at least 2 Å for each metal. Elements past Kr have def2's scalar-relativistic core potentials, and there is no other relativity, no spin–orbit coupling and no counterpoise correction. The second continuum is C-PCM, with 1.2 times the van der Waals radii (1.32 Å for H, and at least 2.4 Å for metals) and no surface tensions. The values in a vacuum are on the same structures. There most ions with two or more negative charges don't bind their last electrons, which only the basis holds in. CCSD(T) is a composite estimate of its basis limit in a vacuum, with ωB97M-V's solvation energy added: Hartree–Fock in quadruple zeta, MP2's correlation extrapolated from triple and quadruple zeta (both by PySCF), and Psi4's DLPNO-CCSD(T) less its local MP2 in triple zeta, with its normal cut-offs, but for a tight one on pairs and looser ones on triples. The bases are jun-cc-pV(n+d)Z for H, B to F and Al to Cl, cc-pwCVnZ for the d block, and aug-cc-pwCVnZ less its highest diffuse shell for the heavier p block, with core potentials from Cu on. The d block's outer cores and the heavier p block's d shells are correlated, and other cores are frozen. On 14 small reactions of ours, the local approximation was 0.014 eV (0.6% of their mean size) from canonical CCSD(T) on average, and at most 0.04 eV (3%), and bound every complex a little too weakly.", "charges_and_bond_orders": "Charges, Wiberg's bond orders (both in intrinsic atomic orbitals) and frontier levels are ωB97M-V's in SMD. Atoms are numbered by their lines in that point's own structure, and angles are in degrees.", "free_energies": "A free energy adds to each method's energy the zero-point and thermal terms of a rigid rotor and harmonic oscillator, with Grimme's free-rotor entropy for soft modes, at 1 mol/L. Each state is the lowest arrangement that was found for it, with no symmetry number or entropy of conformers, so values are for one bond. Changes of conformer and of hydrogen bonds, the moves of protons away from an intermediate's centre or within the reactants' and products' complexes, and a metal's uptake of water are all taken to be fast.", "barriers_and_rates": "The barrier is the largest rise in free energy along the path, from the separate reactants, their complex, or any intermediate that is reached before that rise's top. B3LYP-D4, with estimated thermal terms, judges which minima off the path are so reached. But where such a minimum seemed deep enough to raise the barrier, and its way in lay within about 30 kJ/mol of that top, ωB97M-V at 25 °C settles it for all methods. Every method's barrier is along the path that is lowest by ωB97M-V, which needn't be its own lowest. Rates are Eyring's, with no tunnelling or recrossing. The continuum is that of pure water at 25 °C at every temperature, which is a rough stand-in for a hot or concentrated bath, and its own entropy is counted in the energy. Bringing molecules together costs a gas's entropy here, so a barrier from the separate reactants probably grows too fast with temperature, by roughly 15 kJ/mol in 100 K, and these rates give no reliable activation energy."}, "known_errors": "These calculations missed their check against measurements, in every method. On 31 measured rates of molecules in water, ωB97M-V's barriers are 13 kJ/mol (17%) off on average, which is over a hundredfold in rate. It orders 49 of 53 clearly different pairs of molecules' rates rightly, but its differences are about as far off as the measured ones are large. Against 19 etch rates of Si, Ge and their compounds, each taken as one site's barrier, it's 27 kJ/mol (30%) off, and orders only 16 of 21 clear pairs rightly, so it doesn't predict selectivities. Its 22 activation energies are 30 kJ/mol (51%) too low on average. No molecule tested an oxidation, fluoride's attack on Si, or any bond of Si or Ge but Si–O, and nothing tested HfO₂, ZrO₂, a low-k film or any III–V compound but AlN. For Si–Si and Si–H bonds, ωB97M-V's barriers are 4 kJ/mol (5%) off on average against five etch rates of silicon, in baths with no oxidant. In our oxidations by peroxides, ωB97M-V is on average 14 kJ/mol (about 12% of the barrier) above CCSD(T) at 100 highest saddles whose O–O is over 1.7 Å, by up to 49, but on average level with it at 292 shorter ones. So a barrier with a long O–O is probably too high, and its choice between two mechanisms with unlike O–O lengths is unreliable. The products' complex is the lowest oxidised form that was found, which may lie further steps beyond the last saddle. In our own tests, three new searches in place of the one, with an earlier and less thorough way of following them up, moved 102 barriers by 4 kJ/mol (6%) on average, 13 of them by over 10, and by at most 26. Converging and vibrating the structures again in a triple-zeta basis on every atom moved 21 smaller cases' barriers by 1.2 kJ/mol (1.4%) on average, and by at most 4. The forces leave out the grid's response. Adding it, on a finer grid, moved 34 structures' free energies by 0.3 kJ/mol on average (0.4% of a typical barrier), and by at most 3.", "separate_reactants": {"about": "The zero of every level is the cluster alone at 1 mol/L, and the etchant together with its waters at 1 mol/L, each in the continuum. That leaves out the coming together of NH₃ and H₂O₂ from a dilute bath, whose free energy is +3 kJ/mol by ωB97M-V at 1 mol/L, from three waters round each.", "cluster": {"centre": "Si2", "centre's_charge": 0.7, "centre's_neighbours": [{"atoms": "Si2–Si4", "group": "SiH₃, which leaves", "length_ang": 2.355, "bond_order": 0.96, "charge": 0.35}, {"atoms": "Si2–O1", "group": "OH", "length_ang": 1.676, "bond_order": 0.74, "charge": -0.91, "hydrogen_bonds_accepted": 0, "angle_from_the_leaving_atom": 112}, {"atoms": "Si2–Si3", "group": "SiH₃", "length_ang": 2.355, "bond_order": 0.96, "charge": 0.35, "angle_from_the_leaving_atom": 110}, {"atoms": "Si2–H6", "group": "H", "length_ang": 1.486, "bond_order": 0.93, "charge": -0.14, "angle_from_the_leaving_atom": 109}], "highest_filled_eV": -9.28, "lowest_empty_eV": 0.769}, "etchant_with_its_waters": {"molecules": "H₂O₂ + NH₃ + 3 H₂O", "highest_filled_eV": -10.094}}, "mechanism": "oxidation in several steps", "lowest_path_found": [{"point": "the reactants' complex", "molecules": "Si₃H₇O⁻ + H₂O₂ + NH₄⁺ + 3 H₂O", "free_energy_at_25_C_kJ_per_mol": {"ωB97M-V": 21.8, "PBE0-D3(BJ)": 12.5, "r²SCAN-D4": 10.7, "LC-ωPBE-D3(BJ)": 18.8, "ωB97M-V in C-PCM": 24.5}, "energy_without_thermal_terms_by_ωB97M-V_kJ_per_mol": -40.9, "centre": "Si2", "centre's_charge": 0.71, "centre's_neighbours": [{"atoms": "Si2–Si4", "group": "SiH₃, which leaves", "length_ang": 2.359, "bond_order": 0.94, "charge": 0.32}, {"atoms": "Si2–O1", "group": "O", "length_ang": 1.625, "bond_order": 0.87, "charge": -1.01, "hydrogen_bonds_accepted": 3, "angle_from_the_leaving_atom": 111}, {"atoms": "Si2–Si3", "group": "SiH₃", "length_ang": 2.359, "bond_order": 0.94, "charge": 0.32, "angle_from_the_leaving_atom": 108}, {"atoms": "Si2–H12", "group": "H", "length_ang": 1.499, "bond_order": 0.88, "charge": -0.18, "angle_from_the_leaving_atom": 107}]}, {"point": "saddle 1", "what": "Between the two ends of its descents, Si2–O5 forms and H19 moves from O5 to N7.", "unstable_mode_per_cm": "774i", "that_mode_mostly_changes": ["O5–H19", "N7–H19"], "free_energy_at_25_C_kJ_per_mol": {"ωB97M-V": 38.1, "PBE0-D3(BJ)": 39.7, "r²SCAN-D4": 33.1, "LC-ωPBE-D3(BJ)": 40.5, "ωB97M-V in C-PCM": 43.3}, "energy_without_thermal_terms_by_ωB97M-V_kJ_per_mol": -14.8, "centre": "Si2", "centre's_charge": 0.69, "centre's_neighbours": [{"atoms": "Si2–Si4", "group": "SiH₃, which leaves", "length_ang": 2.35, "bond_order": 0.96, "charge": 0.35}, {"atoms": "Si2–O1", "group": "OH", "length_ang": 1.697, "bond_order": 0.69, "charge": -0.92, "hydrogen_bonds_accepted": 0, "angle_from_the_leaving_atom": 109}, {"atoms": "Si2–Si3", "group": "SiH₃", "length_ang": 2.351, "bond_order": 0.96, "charge": 0.35, "angle_from_the_leaving_atom": 113}, {"atoms": "Si2–O5", "group": "OH(O)", "length_ang": 2.671, "bond_order": 0.09, "charge": -0.47, "hydrogen_bonds_accepted": 1, "angle_from_the_leaving_atom": 77}, {"atoms": "Si2–H12", "group": "H", "length_ang": 1.481, "bond_order": 0.92, "charge": -0.14, "angle_from_the_leaving_atom": 113}], "other_changing_bonds": [{"atoms": "O5–H19", "length_ang": 1.22, "bond_order": 0.42}, {"atoms": "N7–H19", "length_ang": 1.281, "bond_order": 0.45}]}, {"point": "intermediate 1", "what": "an adduct", "molecules": "Si₃H₉O₃⁻ + NH₄⁺ + 3 H₂O", "free_energy_at_25_C_kJ_per_mol": {"ωB97M-V": 26.2, "PBE0-D3(BJ)": 30.9, "r²SCAN-D4": 24.4, "LC-ωPBE-D3(BJ)": 28.2, "ωB97M-V in C-PCM": 30.8}, "energy_without_thermal_terms_by_ωB97M-V_kJ_per_mol": -36.7, "centre": "Si2", "centre's_charge": 0.71, "centre's_neighbours": [{"atoms": "Si2–Si4", "group": "SiH₃, which leaves", "length_ang": 2.378, "bond_order": 0.91, "charge": 0.32}, {"atoms": "Si2–O1", "group": "OH", "length_ang": 1.837, "bond_order": 0.48, "charge": -0.86, "hydrogen_bonds_accepted": 2, "angle_from_the_leaving_atom": 95}, {"atoms": "Si2–Si3", "group": "SiH₃", "length_ang": 2.355, "bond_order": 0.95, "charge": 0.33, "angle_from_the_leaving_atom": 118}, {"atoms": "Si2–O6", "group": "O(O)", "length_ang": 1.89, "bond_order": 0.43, "charge": -0.55, "hydrogen_bonds_accepted": 1, "angle_from_the_leaving_atom": 82}, {"atoms": "Si2–H12", "group": "H", "length_ang": 1.488, "bond_order": 0.9, "charge": -0.18, "angle_from_the_leaving_atom": 124}]}, {"point": "saddle 2", "what": "Between the two ends of its descents, Si4–O6 forms, Si2–Si4 breaks, O5–O6 breaks and H11 moves from O1 to O5.", "unstable_mode_per_cm": "276i", "that_mode_mostly_changes": ["O5–O6", "Si4–O6"], "free_energy_at_25_C_kJ_per_mol": {"ωB97M-V": 48.5, "PBE0-D3(BJ)": 42.9, "r²SCAN-D4": 19.6, "LC-ωPBE-D3(BJ)": 68.5, "ωB97M-V in C-PCM": 50.7}, "energy_without_thermal_terms_by_ωB97M-V_kJ_per_mol": -20.2, "centre": "Si2", "centre's_charge": 0.9, "centre's_neighbours": [{"atoms": "Si2–Si4", "group": "SiH₃, which leaves", "length_ang": 2.476, "bond_order": 0.71, "charge": 0.26}, {"atoms": "Si2–O1", "group": "OH", "length_ang": 1.733, "bond_order": 0.6, "charge": -0.9, "hydrogen_bonds_accepted": 1, "angle_from_the_leaving_atom": 152}, {"atoms": "Si2–Si3", "group": "SiH₃", "length_ang": 2.402, "bond_order": 0.86, "charge": 0.25, "angle_from_the_leaving_atom": 90}, {"atoms": "Si2–O6", "group": "O(O)", "length_ang": 1.776, "bond_order": 0.55, "charge": -0.56, "hydrogen_bonds_accepted": 1, "angle_from_the_leaving_atom": 72}, {"atoms": "Si2–H12", "group": "H", "length_ang": 1.494, "bond_order": 0.87, "charge": -0.2, "angle_from_the_leaving_atom": 101}], "other_changing_bonds": [{"atoms": "Si4–O6", "length_ang": 2.551, "bond_order": 0.14}, {"atoms": "O5–O6", "length_ang": 1.58, "bond_order": 0.85}]}, {"point": "the products' complex", "molecules": "Si₃H₇O₂⁻ + NH₄⁺ + 4 H₂O", "free_energy_at_25_C_kJ_per_mol": {"ωB97M-V": -506.7, "PBE0-D3(BJ)": -486.3, "r²SCAN-D4": -502.6, "LC-ωPBE-D3(BJ)": -496.9, "ωB97M-V in C-PCM": -506.3}, "energy_without_thermal_terms_by_ωB97M-V_kJ_per_mol": -574.9, "centre": "Si2", "centre's_charge": 1.22, "centre's_neighbours": [{"atoms": "Si2–Si4", "group": "SiH₃(O), which leaves", "length_ang": 3.122, "bond_order": 0, "charge": 1.03}, {"atoms": "Si2–O1", "group": "O", "length_ang": 1.604, "bond_order": 0.92, "charge": -1.03, "hydrogen_bonds_accepted": 3}, {"atoms": "Si2–Si3", "group": "SiH₃", "length_ang": 2.359, "bond_order": 0.91, "charge": 0.28}, {"atoms": "Si2–O5", "group": "O(Si)", "length_ang": 1.669, "bond_order": 0.68, "charge": -1.02, "hydrogen_bonds_accepted": 0}, {"atoms": "Si2–H12", "group": "H", "length_ang": 1.493, "bond_order": 0.85, "charge": -0.21}]}], "barrier": {"at_25_C_kJ_per_mol": {"ωB97M-V": 48.5, "PBE0-D3(BJ)": 42.9, "r²SCAN-D4": 33.1, "LC-ωPBE-D3(BJ)": 68.5, "ωB97M-V in C-PCM": 50.7}, "range_over_the_methods_kJ_per_mol": 35.4, "that_range_as_percent_of_ωB97M-V's_barrier": 73, "by_ωB97M-V_it_runs": "from the separate reactants to saddle 2", "its_parts_by_ωB97M-V_kJ_per_mol": {"energy_in_a_vacuum": -24.6, "the_continuum": 4.5, "zero_point_energy": 10.4, "thermal_enthalpy": -1.9, "minus_T_times_entropy": 60.2}, "the_same_rise_by_the_structures'_B3LYP-D4_kJ_per_mol": 52.2}, "rates": [{"celsius": 25, "barrier_by_ωB97M-V_kJ_per_mol": 48.5, "log10_of_the_rate_per_second_with_1_mol_per_L_of_etchant_with_its_parts_together": {"ωB97M-V": 4.3, "PBE0-D3(BJ)": 5.3, "r²SCAN-D4": 7.0, "LC-ωPBE-D3(BJ)": 0.8, "ωB97M-V in C-PCM": 3.9}}, {"celsius": 80, "barrier_by_ωB97M-V_kJ_per_mol": 59.5, "log10_of_the_rate_per_second_with_1_mol_per_L_of_etchant_with_its_parts_together": {"ωB97M-V": 4.1, "PBE0-D3(BJ)": 4.9, "r²SCAN-D4": 6.5, "LC-ωPBE-D3(BJ)": 1.1, "ωB97M-V in C-PCM": 3.7}}], "net_reaction": {"about": "That bond's reaction with the neutral reagent, between separate molecules in the continuum with no explicit water, each at 1 mol/L but for water, which is pure. The path's own products may differ from these, as by taking up water. Against eight measured equilibria, ωB97M-V's net reactions are 28 kJ/mol (109%) too favourable for the four in which HF replaces a borate's OH, and 6 (47%) off on average for the rest.", "smiles": "OO + O[SiH]([SiH3])[SiH3] >> O + O[SiH]([SiH3])O[SiH3]", "free_energy_at_25_C_kJ_per_mol": {"ωB97M-V": -527.4, "PBE0-D3(BJ)": -500.0, "r²SCAN-D4": -514.3, "LC-ωPBE-D3(BJ)": -516.2, "CCSD(T)": -536.5, "ωB97M-V in C-PCM": -529.4}, "energy_without_thermal_terms_by_ωB97M-V_kJ_per_mol": -545.0}, "starts_in_the_search": 8839, "series": ["Si(SiH₃)–SiH₃, with H or OH on the centre, in which what changes is the number of OH groups on the centre", "SiH(SiH₃)(OH)–SiH₃ with each etchant"], "structures_ang": {"the separate cluster": ["O -0.884 -1.201 -1.616", "Si -0.354 0.138 -0.758", "Si -1.498 0.364 1.288", "Si 1.972 0.069 -0.392", "H -0.777 -2.074 -1.207", "H -0.682 1.289 -1.640", "H -1.045 1.600 1.982", "H -2.969 0.446 1.080", "H -1.213 -0.800 2.169", "H 2.719 -0.046 -1.674", "H 2.406 1.311 0.303", "H 2.326 -1.096 0.463"], "the reactants' complex": ["O -0.120 -0.915 0.028", "Si -0.234 -1.966 -1.206", "Si -1.578 -1.080 -2.930", "Si 1.889 -2.454 -2.112", "O 0.767 -0.536 3.089", "O 1.529 -1.126 2.012", "N 1.066 1.464 -0.311", "O -2.286 0.318 0.896", "O 0.957 2.102 2.466", "O -1.651 2.645 2.124", "H 1.985 1.368 -0.754", "H -0.847 -3.272 -0.799", "H -1.725 -2.026 -4.073", "H -0.983 0.178 -3.464", "H -2.948 -0.744 -2.445", "H 2.545 -1.212 -2.611", "H 2.802 -3.056 -1.098", "H 1.800 -3.404 -3.257", "H 0.885 0.438 2.935", "H 0.873 -1.101 1.234", "H 0.496 2.112 -0.863", "H 0.585 0.507 -0.248", "H 1.177 1.834 0.655", "H -2.840 0.454 0.114", "H -1.470 -0.165 0.558", "H 1.432 2.748 3.011", "H 0.005 2.395 2.441", "H -2.191 2.697 2.927", "H -1.922 1.797 1.680"], "saddle 1": ["O -1.592 3.825 -1.104", "Si -1.152 2.211 -0.820", "Si -0.571 1.209 -2.866", "Si -2.945 1.123 0.243", "O -0.087 -0.122 -0.075", "O -0.563 -1.462 -0.368", "N 0.106 -0.216 2.416", "O 2.526 -0.107 -0.681", "O 1.870 -2.628 2.702", "O 1.937 -2.680 -0.061", "H -2.369 3.979 -1.663", "H 0.014 2.397 0.075", "H 0.900 1.018 -2.996", "H -1.003 2.071 -4.004", "H -1.226 -0.113 -3.045", "H -4.181 1.954 0.158", "H -3.254 -0.186 -0.386", "H -2.675 0.892 1.688", "H -0.008 -0.137 1.143", "H 2.361 -1.844 -0.381", "H 0.732 -0.997 2.663", "H 0.498 0.648 2.799", "H -0.800 -0.371 2.866", "H 1.546 -0.019 -0.516", "H 2.646 0.130 -1.613", "H 2.766 -2.472 3.036", "H 1.974 -2.708 1.725", "H 2.286 -3.395 -0.614", "H 0.263 -2.000 -0.322"], "intermediate 1": ["O 1.776 -0.839 0.135", "Si -0.052 -0.823 -0.039", "Si -0.243 -3.144 0.302", "Si -0.026 -0.026 -2.279", "O -2.646 -0.962 0.943", "O -1.913 -0.576 -0.263", "N -2.312 2.144 -0.045", "O 2.680 -1.497 2.621", "O 2.488 1.761 -0.027", "O 0.236 3.313 0.124", "H 2.257 -1.366 -0.521", "H -0.095 0.069 1.152", "H 0.755 -3.867 -0.541", "H 0.064 -3.528 1.712", "H -1.579 -3.719 -0.025", "H -0.817 -0.898 -3.195", "H 1.359 0.025 -2.828", "H -0.591 1.348 -2.418", "H -3.203 -1.689 0.615", "H -2.217 1.099 -0.166", "H -2.796 2.542 -0.857", "H -1.359 2.577 0.040", "H -2.859 2.347 0.798", "H 2.131 -2.246 2.898", "H 2.349 -1.270 1.715", "H 2.932 1.889 -0.879", "H 2.293 0.786 0.019", "H 1.035 2.729 0.070", "H 0.354 3.823 0.940"], "saddle 2": ["O -0.989 0.389 -1.707", "Si -1.154 -1.132 -0.892", "Si -2.883 -0.273 0.536", "Si -0.496 -2.742 0.871", "O 1.324 -0.818 -2.295", "O 0.569 -1.513 -1.094", "N 2.250 0.027 0.610", "O -0.307 2.465 -0.146", "O 2.376 2.496 -0.812", "O 0.330 1.302 2.271", "H -0.216 0.365 -2.306", "H -1.877 -2.030 -1.842", "H -2.390 0.035 1.915", "H -3.582 0.967 0.076", "H -3.946 -1.307 0.727", "H -1.736 -3.132 1.619", "H 0.403 -2.148 1.907", "H 0.137 -4.034 0.469", "H 1.352 -1.561 -2.923", "H 3.093 -0.406 0.997", "H 2.495 0.855 0.026", "H 1.623 0.363 1.372", "H 1.725 -0.654 0.026", "H -0.925 3.204 -0.248", "H -0.638 1.740 -0.744", "H 2.460 2.432 -1.775", "H 1.409 2.608 -0.647", "H -0.405 0.731 2.542", "H -0.001 1.770 1.466"], "the products' complex": ["O -0.403 0.011 -1.005", "Si -1.475 -1.181 -0.953", "Si -0.397 -3.278 -0.910", "Si -2.332 -0.684 2.008", "O -2.423 -1.094 0.419", "O 1.350 0.109 1.035", "N 0.333 2.600 1.683", "O 1.725 -0.038 -2.570", "O -1.136 2.520 -0.690", "O 3.617 0.243 -0.623", "H 0.886 -0.012 -2.018", "H -2.460 -1.127 -2.073", "H 0.508 -3.385 0.270", "H -1.356 -4.417 -0.836", "H 0.440 -3.486 -2.126", "H -3.644 -0.978 2.632", "H -2.031 0.761 2.161", "H -1.274 -1.469 2.692", "H 1.010 3.368 1.737", "H 0.700 0.026 0.282", "H 0.830 1.677 1.558", "H -0.229 2.583 2.539", "H -0.291 2.720 0.846", "H 1.659 0.716 -3.175", "H 2.223 0.139 0.585", "H -2.100 2.541 -0.597", "H -0.905 1.550 -0.845", "H 3.001 0.135 -1.393", "H 4.174 -0.550 -0.632"]}, "run_times": ["search by a learned potential (OrbMol-v2) plus a model of solvation (29 atoms): 691 s on 32 vCPUs (AMD EPYC).", "convergence of saddles, with the descents to their ends, by B3LYP-D4 in C-PCM water, in PySCF, 2 runs (29 atoms): 710 to 841 s each on 8 vCPUs (AMD EPYC).", "relaxation of the lowest candidates by B3LYP-D4 in C-PCM water, in PySCF, 3 runs (29 atoms): 358 to 751 s each on 8 vCPUs (AMD EPYC, Intel Xeon).", "vibrations by B3LYP-D4 in C-PCM water, in PySCF, 6 runs (17 to 29 atoms): 131 to 1,204 s each on 16 vCPUs (AMD EPYC, Intel Xeon).", "search by a learned potential (OrbMol-v2) plus a model of solvation, 3 runs (12 to 17 atoms): 17 to 508 s each on 16 vCPUs (AMD EPYC).", "relaxation of the lowest candidates by B3LYP-D4 in C-PCM water, in PySCF, 5 runs (3 to 17 atoms): 17 to 174 s each on 4 vCPUs (AMD EPYC).", "vibrations by B3LYP-D4 in C-PCM water, in PySCF, 4 runs (3 to 13 atoms): 7 to 256 s each on 4 vCPUs (AMD EPYC).", "search by a learned potential (OrbMol-v2) plus a model of solvation, 2 runs (3 to 4 atoms): 10 to 60 s each on 4 vCPUs (AMD EPYC).", "def2-TZVPD single points in PySCF, in four functionals in SMD water, and in ωB97M-V also in C-PCM and a vacuum, 10 runs (3 to 29 atoms): 18 to 1,205 s each on 4 vCPUs (AMD EPYC)."]}